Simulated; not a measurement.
{"formula": "SrSc2Ni9", "space_group": "R-3m", "property": "relaxed structure and formation energy", "method": {"name": "r²SCAN", "program": "dft", "known_error": "On magnetic metals in our tests, it missed measured formation enthalpies by 0.08 eV per atom and volumes by 2% on average. Its competing phases and elements may have used any of our builds. Put on one zero, their energies agreed within 0.13 meV per atom in nine of ten, but about one magnetic run in fifty ended in another state."}, "notes": ["A learned potential took the relaxation's first steps, and DFT finished it. No distortion of lower symmetry was looked for, except any that an order of spins or orbitals brings, so the crystal may be unstable against one.", "The hull is built from a list of measured and predicted phases of these elements, in the same method. Most of those were relaxed by a learned potential and then loosely by DFT, which in a few left the potential's cell as it was.", "In our tests the cohesive energies of 22 transition metals missed by 0.4 eV per atom on average, and a compound carries its elements' errors in proportion.", "The states at the Fermi level are averaged over about 0.1 eV.", "A label such as Ni1 counts that element's sites, in the structure's order.", "Our list of phases has no other structure of this formula, so none was compared."], "caution": "Some of these results are doubtful; see the notes after them.", "values": {"formation_energy_eV_per_atom": -0.245, "energy_above_hull_meV_per_atom": 37, "cohesive_energy_eV_per_atom": 4.56, "band_gap_eV": 0.0, "states_at_fermi_level_per_eV_per_atom": 0.76, "unenhanced_sommerfeld_coefficient_mJ_per_K2_per_mol_of_atoms": 1.78, "density_g_per_cm3": 7.17, "volume_Å3_per_atom": 13.63, "magnetic_order": "ferromagnetic", "kind_of_order_is_decided_in_this_method": true, "net_moment_μB_per_formula_unit": 2.32, "dimensions_of_bonding": 3, "is_polar": false, "nearest_neighbours_Å": {"Ni–Ni": 2.39, "Sc–Ni": 2.79, "Sr–Ni": 2.83}, "neighbours": {"Sr": "18 Ni (6 at 2.83 and 12 at 3.17 Å) and 2 Sc at 3.34 Å", "Sc": "12 Ni (6 at 2.79, 3 at 2.86 and 3 at 2.89 Å), 3 Sc at 3.06 Å and 1 Sr at 3.34 Å", "Ni1": "6 Ni at 2.39 Å and 6 Sc at 2.89 Å [icosahedron]", "Ni2": "9 Ni (3 at 2.45, 3 at 2.47 and 3 at 2.83 Å) and 3 Sr at 2.83 Å", "Ni3": "7 Ni at 2.39 to 2.48 Å, 3 Sc (2 at 2.79 and 1 at 2.86 Å) and 2 Sr at 3.17 Å [icosahedron]"}, "lowest_mixture_of_other_formulas": [{"formula": "ScNi4", "space_group": "C2/m", "share_of_atoms": 0.625, "formation_energy_eV_per_atom": -0.329, "structure_is_by_analogy": true}, {"formula": "Sr2Ni3", "space_group": "P-3m1", "share_of_atoms": 0.208, "formation_energy_eV_per_atom": -0.048, "structure_is_from": "OQMD"}, {"formula": "ScNi3", "space_group": "R-3m", "share_of_atoms": 0.167, "formation_energy_eV_per_atom": -0.401, "structure_is_by_analogy": true}], "energy_above_that_mixture_meV_per_atom": 37}, "structure": {"cell": {"a": 4.906, "c": 23.543}, "sites": [["Sr", "3a", 0, 0, 0], ["Sc", "6c", 0, 0, 0.1418], ["Ni", "3b", 0, 0, 0.5], ["Ni", "6c", 0, 0, 0.3331], ["Ni", "18h", 0.1647, 0.8353, 0.2479]], "relaxed_in": "r²SCAN", "before_relaxation": {"source": "a calculated one from the Alexandria database", "space_group": "R-3m", "cell": {"a": 4.954, "c": 23.767}, "sites": [["Sr", "3a", 0, 0, 0], ["Sc", "6c", 0, 0, 0.1418], ["Ni", "3b", 0, 0, 0.5], ["Ni", "6c", 0, 0, 0.3329], ["Ni", "18h", 0.1648, 0.8352, 0.2474]]}}, "notes_on_the_results": {"notes": ["The formation energy is relative to fcc Sr (ferromagnetic in r²SCAN, unlike the real metal; the moments lower that metal by about 8 meV per Sr atom), hcp Sc (ferromagnetic in r²SCAN, unlike the real metal; the moments lower that metal by about 40 meV per Sc atom) and ferromagnetic fcc Ni.", "The relaxed crystal is itself among the listed phases, one from Alexandria.", "DFT often gives a metal weak moments that the real one lacks, so this one's may not be real."]}, "run_times": {"relaxation_and_ground_state": ["The learned potential PET-OMat, first guess at the structure, which DFT may not use (12 atoms): 11 s on 4 vCPUs (AMD EPYC).", "r²SCAN single point, 8 runs (12 atoms): from 9 s (64 k-points, spin-polarised) to 39 s (256 k-points, spin-polarised, light settings) on 4 vCPUs (AMD EPYC), summing to 3.1 min.", "r²SCAN single point, 9 runs (spin-polarised): from 12 s (24 atoms, 128 k-points, light settings) to 38 s (24 atoms, 392 k-points) on 16 vCPUs (AMD EPYC), summing to 2.9 min.", "r²SCAN relaxation, 2 runs (spin-polarised): 16 s (12 atoms, 256 k-points, 4 steps) and 20 s (24 atoms, 128 k-points, 5 steps) on 16 vCPUs (AMD EPYC).", "r²SCAN single point with band energies (12 atoms, 784 k-points, bands at 154 k-points, spin-polarised): 45 s on 16 vCPUs (AMD EPYC).", "Together these used 81 vCPU-minutes."]}}